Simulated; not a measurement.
{"formula": "Cs4RuO5", "space_group": "C2", "property": "orbital make-up of the electronic states", "method": {"name": "r²SCAN, with Löwdin's projections of the states", "program": "our DFT code", "known_error": "In our tests on 61 crystals, our DFT code and VASP agreed within 0.05 eV on a centre and 1 point on a share nine times in ten, but another choice of orbitals often changes a share by 10 to 60% of itself, and typically moves a centre by 0.1 eV, or by 0.3 for an early metal's d and 0.7 for a metal's p."}, "notes": ["Our DFT code projects the states on free atoms' orbitals, made orthogonal by Löwdin's method, and our own script averages over energy, so counts and shares are approximate.", "A shell's centre is the mean energy of the middle 80% of its filled states, over all its element's atoms, and its marks are the means around their 10% and 90% points. Its count includes its share of the bonds, so a formally empty shell has one too.", "What a shell has below the lowest energy that is counted, as in the 2s bands of N, O and F, is left out, so its count can be short.", "Energies are from the valence-band top, and states are counted down to −12 eV, or −17 for Cs 5p. A shell may have gaps between its marks, so its centre is a mean and needn't be a level. Weight in a distant band can pull a mark far out, and the centre too.", "The shares of the highest filled and the lowest empty state are means over any states that are degenerate with them. Those within 0.3 eV can differ, since a flatter band nearby can outweigh that state.", "The rest of the states lies in shells that aren't named, such as most elements' outer s, or in no orbital, as between the atoms. Most metals' empty p shells aren't projected on, so their neighbours' counts and shares take in part of that weight.", "The empty d shell of Cs isn't projected on, so the other atoms' shares take in part of that weight.", "These states are calculated without spin–orbit coupling, which would split Cs 5p.", "The remaining notes are on the crystal's structure and ground state.", "r²SCAN can choose the wrong magnetic order, or give one to a crystal that really has none."], "caution": "The crystal's structure or ground state is in some doubt; see the notes after the results.", "values": {"filled_shells": {"Cs 5p": {"electrons_per_atom": 5.9, "centre_eV": -8.78, "lower_mark_eV": -9.5, "upper_mark_eV": -8.0}, "Ru 4d": {"electrons_per_atom": 5.4, "centre_eV": -5.01, "lower_mark_eV": -6.2, "upper_mark_eV": -0.7}, "O 2p": {"electrons_per_atom": 5.0, "centre_eV": -2.77, "lower_mark_eV": -5.8, "upper_mark_eV": -0.9}}, "shares_within_0.3_eV_of_the_valence_band_top_percent": {"O 2p": 58, "Ru 4d": 35, "the rest": 7}, "shares_within_0.3_eV_of_the_conduction_band_bottom_percent": {"Ru 4d": 50, "O 2p": 42, "the rest": 8}, "shares_of_the_highest_filled_state_percent": {"O 2p": 59, "Ru 4d": 35, "the rest": 6}, "shares_of_the_lowest_empty_state_percent": {"Ru 4d": 50, "O 2p": 39, "the rest": 11}}, "structure": {"cell": {"a": 11.807, "b": 6.276, "c": 8.13, "beta": 128.82}, "sites": [["Cs", "4c", 0.1167, 0, 0.8318], ["Cs", "4c", 0.1939, 0.5409, 0.5923], ["Ru", "2a", 0, 0.5038, 0], ["O", "2a", 0, 0.2175, 0], ["O", "4c", 0.0702, 0.5021, 0.8361], ["O", "4c", 0.1624, 0.6446, 0.2121]], "relaxed_in": "r²SCAN", "starting_structure": "a calculated one from the Alexandria database"}, "ground_state": {"method": "r²SCAN", "program": "our DFT code", "energy_above_hull_meV_per_atom": 0, "magnetic_order": "antiferromagnetic"}, "notes_on_the_results": {"notes": ["The highest energy at which Cs 5p holds most of the states is −8.12 eV, and the next band begins 2.00 eV above that.", "The remaining notes are on the crystal's structure and ground state.", "The crystal's relaxation began in space group I4 with 10 atoms in the primitive cell, and didn't keep that symmetry.", "Learned potentials relaxed some other structures of this formula and put them higher, and DFT didn't calculate them, so one may still be lower.", "Without a U, the gap in r²SCAN of a compound with moments on an open d shell can be several times too narrow.", "The ground state leaves out spin–orbit coupling, which is strong on Ru, and can change or remove the moments, and with them the order and any gap."]}, "run_times": {"this_property": ["Our DFT code, r²SCAN single point with density of states (20 atoms, 48 k-points, 486-point k-mesh for the density of states, spin-polarised): 13 min on 16 vCPUs (Intel Xeon)."]}}